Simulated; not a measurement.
{"formula": "La2MgZn4Al3", "space_group": "P-4m2", "property": "plasma frequency and Fermi velocity", "method": {"name": "r²SCAN", "program": "The DFT code and BoltzTraP2 26.3.1", "known_error": "In our tests on 28 metals, its plasma frequencies missed the measured ones by 13% in the median and were mostly too high, most of all in the magnets Fe and FeSn, at 1.7 and 2.6 times the measured."}, "notes": ["BoltzTraP2 interpolated the bands from 252 irreducible k-points. The sums over the Fermi surface are at 300 K, without spin–orbit coupling. The plasma frequency is Drude's, unscreened. All electrons are taken to have one mean free path λ, which isn't calculated. Correlations that make electrons heavier are left out."], "structure": {"cell": {"a": 4.371, "c": 10.799}, "sites": [["La", "2g", 0, 0.5, 0.2627], ["Mg", "1a", 0, 0, 0], ["Zn", "1c", 0.5, 0.5, 0.5], ["Zn", "1d", 0, 0, 0.5], ["Zn", "2g", 0, 0.5, 0.8592], ["Al", "1b", 0.5, 0.5, 0], ["Al", "2g", 0, 0.5, 0.6276]], "relaxed_in": "r²SCAN", "starting_structure": "a calculated one from the Alexandria database"}, "values": {"plasma_frequency_eV": 4.49, "rms_fermi_velocity_1e5_m_per_s": 6.7, "resistivity_times_mean_free_path_1e-16_ohm_m2": 16.9, "lowest_plasma_frequency_eV": 3.74, "highest_plasma_frequency_eV": 4.82, "resistivity_times_mean_free_path_along_best_axis_1e-16_ohm_m2": 14.6, "resistivity_times_mean_free_path_along_worst_axis_1e-16_ohm_m2": 25.0}, "ground_state": {"method": "r²SCAN", "program": "dft", "energy_above_hull_meV_per_atom": 18, "magnetic_order": "none"}, "notes_on_the_results": {"notes": ["The plasma frequency is 4.82 eV in the ab plane and 3.74 along c, with a root mean square of 4.49. On their own k-mesh, these sums have 0.35 states per eV and atom at the Fermi level.", "The resistivity times λ is 14.6 × 10⁻¹⁶ Ω m² in the ab plane and 25.0 along c, with a harmonic mean of 16.9."]}, "run_times": {"this_property": ["r²SCAN single point with band energies (10 atoms, 256 k-points, bands at 50 k-points): 16 s on 4 vCPUs (Intel Xeon).", "r²SCAN single point with band energies, 4 runs (10 atoms, 256 k-points): from 14 s (bands at 105 k-points) to 21 s (bands at 320 k-points) on 16 vCPUs (AMD EPYC), summing to 70 s.", "BoltzTraP2, band interpolation and Boltzmann transport, 3 runs (10 atoms, 5 bands): from 4 s (50 irreducible k-points) to 6 s (252 irreducible k-points) on 4 vCPUs (AMD EPYC), summing to 15 s.", "Together these used 21 vCPU-minutes."]}}